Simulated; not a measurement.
{"formula": "Ba2InO3F", "space_group": "P4/nmm", "property": "point defect", "of": {"defect": "Mn on In's site"}, "method": {"name": "r²SCAN supercell at one k-point, searched from several starting structures in PBEsol, corrected for its size, and set against HSE06's band edges", "program": "VASP 6.6.1, with our DFT code for the band edges and the permittivity, and pydefect 0.10.1 for the correction", "known_error": "Twenty-nine levels of Ti to Cu, nearly all in tetrahedral semiconductors, were 0.2 eV from measured ones on average, but both in gaps of over 3.5 eV were 0.8 too high; formation energies were 0.5 eV off for Schottky and Frenkel pairs, nearly all in halides, and a like calculation of neutral oxygen vacancies was 0.8 eV off."}, "notes": ["Charges from +4 to −2 were calculated, in a supercell of 112 atoms whose images lie 11.8 Å apart. There, at one mean-value k-point, away from Γ, VASP relaxed 41 defect structures with PBEsol, and then, with r²SCAN, the best at each charge that the defect held. A relaxation stops, often at its first step in the second functional, once it is predicted to gain under 4 meV more in the first or 8 meV in the second, and that gain is counted. One that runs out of steps may have up to 50 meV left. The size correction (after Kumagai and Oba) uses a static permittivity of 15 to 23 by axis.", "Only the nearest neighbours are listed, so longer bonds may be left out.", "The remaining notes are on the crystal's structure and ground state.", "The gap in r²SCAN is typically 20 to 30% too narrow, by our tests."], "caution": "Some of these results are doubtful; see the notes after them.", "values": {"stable_charges": null, "transition_levels": null, "formation_energy_with_fermi_level_at_valence_band_top_eV": null, "formation_energy_with_fermi_level_in_mid_gap_eV": null}, "structure": {"origin_choice": 2, "cell": {"a": 4.178, "c": 13.923}, "sites": [["Ba", "2c", 0.25, 0.25, 0.1021], ["Ba", "2c", 0.25, 0.25, 0.3801], ["In", "2c", 0.25, 0.25, 0.7663], ["O", "2c", 0.25, 0.25, 0.9179], ["O", "4f", 0.75, 0.25, 0.2591], ["F", "2c", 0.25, 0.25, 0.5743]], "relaxed_in": "r²SCAN", "starting_structure": "a calculated one from the Materials Project"}, "ground_state": {"method": "r²SCAN", "program": "our DFT code", "energy_above_hull_meV_per_atom": 0, "magnetic_order": "none"}, "notes_on_the_results": {"notes": ["The band edges are HSE06's, by our DFT code, 3.6 eV apart. Aligned by the mean electrostatic potential, HSE06's valence-band top lies 0.61 eV below r²SCAN's, and its conduction-band bottom 0.21 eV above r²SCAN's, whose gap is 2.80 eV with the supercell's settings. Unless it is said below, a deep level stays put while those edges move, so its depth changes by that edge's shift.", "The defect's levels aren't settled, since at a charge of +4 and +3 a run didn't finish or didn't settle.", "The study goes on without counting those runs of the defect, so none of the numbers below is settled. That leaves no calculated state at a charge of +4 and +3, though one there may be stable. It may lie far lower, so any formation energy below may be far too high, and any charge beyond those that were calculated is a guess. As the Fermi level rises through the gap, the defect's charge goes from +2 to +1, then 0, then −1. (+2/+1) lies 0.27 eV above the valence-band top and 3.35 eV below the conduction-band bottom. (+1/0) lies 1.92 eV above the valence-band top and 1.70 eV below the conduction-band bottom. (0/−1) lies 2.96 eV above the valence-band top and 0.66 eV below the conduction-band bottom.", "At a charge of +2, with two unpaired electrons and 82% of the atoms' spin on one Mn, it has 5 O at 1.73 to 1.92 Å, where In had 5 O at 2.12 Å. At a charge of +1, with three unpaired electrons and 95% of the atoms' spin on one Mn, it has 5 O at 1.80 to 1.92 Å, where In had 5 O at 2.12 Å. At a charge of 0, with four unpaired electrons and 94% of the atoms' spin on one Mn, it has 5 O at 1.96 to 2.06 Å, where In had 5 O at 2.12 Å. At a charge of −1, with five unpaired electrons and 93% of the atoms' spin on one Mn, it has 5 O at 2.07 to 2.12 Å, where In had 5 O at 2.12 Å.", "Formation energy, not settled: −0.07 eV with the Fermi level in mid-gap (−2.15 eV at the valence-band top and −0.63 eV at the conduction-band bottom), under the conditions of growth that favour the defect most, with chemical potentials, counted from the elements at 0 K, of −1.11 eV for Mn and 0.00 eV for In, in equilibrium with solid BaF₂ from the Materials Project, solid Ba₄Mn₂O₇ (structure by analogy) and solid Ba₂Mn₂O₅ from our own calculations. Where the energy is below zero, the defect would form until it had moved the Fermi level.", "At a charge of 0 the defect can capture a hole from the valence-band top, which frees 1.92 eV. Its luminescence isn't settled, since its levels aren't, so these numbers are only for information. The atoms then move, by 2.5 amu^½ Å in mass-weighted distance, and give 1.10 eV to phonons, so the emission peaks at 0.82 eV. Of that relaxation, 0.33 eV is the correction for the cell's size, mostly for the ions' polarisation beyond it. The motion and its forces are only those within the cell. By the forces that set off that motion, the phonons' mean energy is 54 meV, and so the Huang–Rhys factor is 20. That makes the band 0.57 eV wide at half its height in the cold, and 0.65 eV at 300 K. The two states' parabolas cross 0.15 eV up, which is the classical barrier to capture without light. Any error in HSE06's gap passes into these energies.", "At a charge of +4 and −2 at least one starting structure didn't settle, or rearranged the whole cell, and is left out. Where Mn has a partly filled d or f shell, its levels are less sure, since r²SCAN misplaces such a shell. That near the valence-band top, and at so high a charge, (+2/+1) may not lie in the gap at all, given the error of the correction for the cell's size."]}, "run_times": {"this_property": ["Our DFT code, r²SCAN single point (14 atoms, 36 k-points): 6 s on 4 vCPUs (AMD EPYC).", "Our DFT code, HSE06 single point with band energies (14 atoms, 36 k-points, bands at 1 k-point): 43 s on 16 vCPUs (AMD EPYC).", "Our DFT code, r²SCAN single point with band energies (14 atoms, 147 k-points, bands at 4 k-points): 11 s on 4 vCPUs (AMD EPYC).", "Our DFT code, r²SCAN DFPT Γ-point phonons, permittivity and Born charges with their ground state (14 atoms, 36 k-points, further k-points of its own for the field's response): 23 s on 16 vCPUs (AMD EPYC).", "pydefect, finite-size charge corrections, 40 runs: 2 to 4 s each on 4 vCPUs, summing to 93 s.", "Its runs, timed or not, include those on the perfect crystal, and any on an element, but not those behind its hull of competing phases."]}}